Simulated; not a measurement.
{"formula": "Cr4ZnGaN2", "space_group": "P-6m2", "property": "electric field gradients and quadrupole couplings", "method": {"name": "r²SCAN", "program": "dft", "known_error": "In our tests on 74 crystals, none a known magnet or with a U, 83 quadrupole couplings lay typically 10% from the measured ones, but small ones can be far off, and in four salts with nearly degenerate d orbitals Fe's Mössbauer splittings were mostly 1.6 to 3 times too large."}, "notes": ["The gradients are for atoms at rest. Vzz is the tensor's principal value of largest size. A coupling is the size of eQVzz/h, for the isotope's tabulated quadrupole moment Q (Stone, IAEA, INDC(NDS)-0833, 2021). A site's number counts its element's sites in the structure's order.", "The gradients are those of the magnetic state, whose order, uneven filling of the orbitals or slight distortion can give a site a gradient or an asymmetry that the structure's symmetry forbids. Where it makes a site's atoms differ, the largest is given. An NQR line leaves out the hyperfine field of that order, which would split it.", "The remaining notes are on the crystal's structure and ground state.", "r²SCAN can give a metal moments that are too large, or that the real one lacks, and can choose the wrong order."], "caution": "Some of these results are doubtful; see the notes after them.", "structure": {"cell": {"a": 2.857, "c": 13.176}, "sites": [["Cr", "2g", 0, 0, 0.3418], ["Cr", "2h", "1/3", "2/3", 0.1638], ["Zn", "1a", 0, 0, 0], ["Ga", "1d", "1/3", "2/3", 0.5], ["N", "2i", "2/3", "1/3", 0.2548]], "relaxed_in": "r²SCAN", "starting_structure": "a calculated one from the Open Quantum Materials Database"}, "values": {"sites": {"Cr1": {"Vzz_1e21_V_per_m2": -0.93, "asymmetry": 0.06, "isotope": "53Cr", "quadrupole_coupling_size_MHz": 3.37, "highest_NQR_line_MHz": 1.69}, "Cr2": {"Vzz_1e21_V_per_m2": -1.27, "asymmetry": 0.91, "isotope": "53Cr", "quadrupole_coupling_size_MHz": 4.62, "highest_NQR_line_MHz": 2.61}, "Zn": {"Vzz_1e21_V_per_m2": -6.56, "asymmetry": 0.37, "isotope": "67Zn", "quadrupole_coupling_size_MHz": 19.3, "highest_NQR_line_MHz": 5.65}, "Ga": {"Vzz_1e21_V_per_m2": -12.2, "asymmetry": 0.11, "Vzz_axis": "along c", "isotope": "69Ga", "quadrupole_coupling_size_MHz": 50.2, "highest_NQR_line_MHz": 25.2}, "N": {"Vzz_1e21_V_per_m2": 0.52, "asymmetry": 0.06, "isotope": "14N", "quadrupole_coupling_size_MHz": 0.258, "highest_NQR_line_MHz": 0.198}}}, "ground_state": {"method": "r²SCAN", "program": "dft", "energy_above_hull_meV_per_atom": 65, "magnetic_order": "antiferromagnetic"}, "notes_on_the_results": {"notes": ["By Löwdin's projections, Ga's p orbital along the axis of Vzz holds 1.03 electrons, and the two across it 0.68 each on average. These counts move charge from anions to cations, so they compare only between sites with like neighbours, and to about 0.03 electron. In our tests such counts followed large changes of a gradient, but not always those of about 10%.", "At Cr1, Cr2, Zn and N, a coarser mesh of k-points may change the gradient by up to a quarter, or by 0.04 × 10²¹ V/m² where it is small.", "Where the asymmetry is near 1, Vzz's sign and axis say little.", "The remaining notes are on the crystal's structure and ground state.", "In its magnetic order, a distortion strains the crystal by up to 2.1% and shifts atoms by up to 0.09 Å, which is averaged out in the structure that is given."]}, "run_times": {"this_property": ["r²SCAN single point with electric field gradients, 2 runs (16 atoms, spin-polarised): 38 s (480 k-points) and 58 s (1,008 k-points) on 16 vCPUs (AMD EPYC).", "r²SCAN single point (16 atoms, 480 k-points, spin-polarised): 40 s on 16 vCPUs (AMD EPYC).", "Together these used 36 vCPU-minutes."]}}